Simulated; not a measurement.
{"formula": "Co21B6Sb2", "space_group": "Fm-3m", "property": "magnetocrystalline anisotropy and orbital moments", "method": {"name": "r²SCAN with spin–orbit coupling, by second variation with a local stand-in for r²SCAN's exchange–correlation kernel in the spins' response", "program": "dft", "known_error": "We haven't tested its orbital moments against measurements."}, "notes": ["Orbital moments are means over a site's atoms, within atomic spheres, in second variation, and positive where parallel to the atom's spin.", "The finest k-mesh has 125 points, with 161 empty bands and a smearing of 0.1 eV.", "An element's sites are numbered as they come in the structure.", "The remaining notes are on the crystal's structure and ground state.", "r²SCAN puts the magnetic metals Cr, Fe and Co too low in energy beside many of their compounds, so one that has been made can seem unstable, most of all where that element is among its competing phases.", "r²SCAN can give a metal moments that are too large, or that the real one lacks, and can choose the wrong order."], "values": {"anisotropy_constant_MJ_per_m3": null, "spin_magnetisation_T": 1.0, "orbital_moments_μB": {"spins along a": {"Co1": 0.094, "Co2": 0.026, "Co3": 0.066}}}, "structure": {"cell": {"a": 10.501}, "sites": [["Co", "4a", 0, 0, 0], ["Co", "32f", 0.3837, 0.3837, 0.3837], ["Co", "48h", 0, 0.1695, 0.1695], ["B", "24e", 0.2771, 0, 0], ["Sb", "8c", 0.25, 0.25, 0.25]], "relaxed_in": "r²SCAN", "starting_structure": "a measured one from the Crystallography Open Database"}, "ground_state": {"method": "r²SCAN", "program": "dft", "energy_above_hull_meV_per_atom": 49, "magnetic_order": "ferromagnetic"}, "notes_on_the_results": {"notes": ["Spin–orbit coupling is added to the collinear state by second variation. In r²SCAN the spin moments within atomic spheres are Co1 2.11, Co2 0.73, Co3 1.60, B −0.08 μB.", "The crystal and its order are cubic, so to second order in the coupling no direction is favoured. The fourth-order constant that is left isn't calculated. In a metal it is usually some hundredths of a MJ/m³, but can be much more where an atom has a large orbital moment."]}, "run_times": {"this_property": ["r²SCAN single point with force-theorem magnetic anisotropy (29 atoms, 5×5×5 k-mesh, spin-polarised): 63 s on 16 vCPUs (AMD EPYC)."]}}